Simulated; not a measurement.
{"formula": "Cu2ZnGeS4", "space_group": "Pmn2_1", "property": "point defect", "of": {"defect": "Sb on Ge's site"}, "method": {"name": "HSE06 supercell at one k-point, with the atoms held where r²SCAN left them after a search in PBEsol, and corrected for its size", "program": "VASP 6.6.1, with our DFT code for the band gap and the permittivities, and pydefect 0.10.1 for the correction", "known_error": "Twenty donors' levels were 0.13 eV from measured ones on average, but the eight deeper than 0.1 eV were 0.3 off and the worst 1.2."}, "notes": ["Charges from +1 to −1 were calculated, in a supercell of 64 atoms whose images lie 11.6 Å apart. There, at one mean-value k-point, away from Γ, VASP relaxed nine defect structures with PBEsol, and then, with r²SCAN, the best at each charge that the defect held. A relaxation stops, often at its first step in the second functional, once it is predicted to gain under 4 meV more in the first or 8 meV in the second, and that gain is counted. One that runs out of steps may have up to 50 meV left. The size correction (after Kumagai and Oba) uses a static permittivity of 9.3 to 10.2 by axis.", "Only the nearest neighbours are listed, so longer bonds may be left out.", "The remaining notes are on the crystal's structure and ground state.", "A real form can lie above another if it is made at high pressure or temperature. DFT can also misrank two forms, as r²SCAN puts rutile above anatase, and hcp Co above bcc.", "r²SCAN puts Cu's and Ag's filled d levels too high, so such a compound's gap is typically 0.6 to 1.1 eV too narrow, and can close."], "caution": "The crystal's structure or ground state is in some doubt; see the notes after the results.", "structure": {"cell": {"a": 7.414, "b": 6.482, "c": 6.17}, "sites": [["Cu", "4b", 0.2492, 0.17, 0], ["Zn", "2a", 0, 0.3437, 0.4924], ["Ge", "2a", 0, 0.6672, 0.9924], ["S", "2a", 0, 0.341, 0.8723], ["S", "2a", 0, 0.678, 0.3571], ["S", "4b", 0.2441, 0.8379, 0.8686]], "relaxed_in": "r²SCAN", "starting_structure": "a calculated one from the Materials Project"}, "values": {"host_band_gap_eV": 1.77, "stable_charges": [1, 0, -1], "transition_levels": [{"charges": "+1/0", "above_valence_band_eV": 0.78, "below_conduction_band_eV": 0.99}, {"charges": "0/-1", "above_valence_band_eV": 1.11, "below_conduction_band_eV": 0.66}]}, "ground_state": {"method": "r²SCAN", "program": "our DFT code", "energy_above_hull_meV_per_atom": 6, "magnetic_order": "none"}, "notes_on_the_results": {"notes": ["VASP then ran HSE06 on three of the defect's structures and on the perfect cell, with the atoms held. Those are the states that were stable in r²SCAN or might become so, and the hybrid hasn't tested any other charge. The valence-band top is the perfect cell's highest level, moved by r²SCAN's step from its k-point to the true top, and the gap of 1.8 eV is HSE06's by our DFT code.", "As the Fermi level rises through the gap, the defect's charge goes from +1 to 0, then −1. (+1/0) lies 0.78 eV above the valence-band top and 0.99 eV below the conduction-band bottom. (0/−1) lies 1.11 eV above the valence-band top and 0.66 eV below the conduction-band bottom.", "Counting from the valence-band top, the study from r²SCAN's energies, in the same gap, has (+1/0) at 0.71 eV; (0/−1) at 1.14 eV.", "At a charge of +1, it has 4 S at 2.41 Å, where Ge had 4 S at 2.25 Å. At a charge of 0, with one unpaired electron and 80% of the atoms' spin on four S and one Sb, it has 4 S at 2.50 to 2.53 Å, where Ge had 4 S at 2.25 Å. At a charge of −1, it has 4 S at 2.54 to 2.61 Å, where Ge had 4 S at 2.25 Å, and lies 0.3 Å off the site.", "The remaining notes are on the crystal's structure and ground state.", "The crystal lies 6 meV per atom above another structure of this formula, one from our own calculations in space group I-4."]}, "run_times": {"this_property": ["Our DFT code, r²SCAN single point (16 atoms, 36 k-points): 16 s on 4 vCPUs (AMD EPYC).", "Our DFT code, HSE06 single point with band energies (16 atoms, 54 k-points, bands at 1 k-point): 2.0 min on 16 vCPUs (AMD EPYC).", "Our DFT code, r²SCAN single point with band energies (16 atoms, 64 k-points, bands at 4 k-points): 22 s on 4 vCPUs (AMD EPYC).", "Our DFT code, r²SCAN DFPT Γ-point phonons, permittivity and Born charges with their ground state (16 atoms, 96 k-points, 294-point k-mesh for the density and further k-points of its own for the field's response): 3.4 min on 16 vCPUs (AMD EPYC).", "pydefect, finite-size charge corrections, 10 runs: 2 to 3 s each on 4 vCPUs, summing to 22 s.", "Its runs, timed or not, include those on the perfect crystal, and the semilocal search for the defect's structures."]}}